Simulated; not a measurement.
{"formula": "Rb2GdIrO6", "space_group": "Fm-3m", "property": "electric field gradients and quadrupole couplings", "method": {"name": "r²SCAN", "program": "dft", "known_error": "In our tests on 74 crystals, none a known magnet or with a U, 83 quadrupole couplings lay typically 10% from the measured ones, but small ones can be far off, and in four salts with nearly degenerate d orbitals Fe's Mössbauer splittings were mostly 1.6 to 3 times too large."}, "notes": ["The gradients are for atoms at rest. Vzz is the tensor's principal value of largest size. A coupling is the size of eQVzz/h, for the isotope's tabulated quadrupole moment Q (Stone, IAEA, INDC(NDS)-0833, 2021).", "Spin–orbit coupling is left out, which can move the gradients at and beside Gd and Ir. In our tests it moved some heavy elements' by next to nothing, and Bi's in Bi₂Se₃ by over half.", "The gradient at Gd is less sure than the known error says: in our tests on three metals, Gd's was 0.4 to 1.6 times the measured one.", "The remaining notes are on the crystal's structure and ground state.", "Without a U, r²SCAN can turn an insulating oxide or halide with moments into a metal.", "The magnetic orders were compared without spin–orbit coupling, which is strong on Ir, and can change which is lowest.", "r²SCAN can give a metal moments that are too large, or that the real one lacks, and can choose the wrong order."], "caution": "Some of these results are doubtful; see the notes after them.", "values": {"sites": {"Rb": {"Vzz_1e21_V_per_m2": -0.24, "asymmetry": 0.0, "isotope": "87Rb", "quadrupole_coupling_size_MHz": 0.778, "highest_NQR_line_MHz": 0.389}, "Gd": {"Vzz_1e21_V_per_m2": -0.29, "asymmetry": 0.0, "isotope": "155Gd", "quadrupole_coupling_size_MHz": 8.95, "highest_NQR_line_MHz": 4.47}, "Ir": {"Vzz_1e21_V_per_m2": null}, "O": {"Vzz_1e21_V_per_m2": 6.59, "asymmetry": 0.08, "Vzz_axis": "along ⟨100⟩ (towards a neighbouring Ir)", "isotope": "17O", "quadrupole_coupling_size_MHz": 4.08, "highest_NQR_line_MHz": 1.22}}}, "structure": {"cell": {"a": 8.38}, "sites": [["Rb", "8c", 0.25, 0.25, 0.25], ["Gd", "4a", 0, 0, 0], ["Ir", "4b", 0.5, 0.5, 0.5], ["O", "24e", 0.2733, 0, 0]], "relaxed_in": "r²SCAN", "starting_structure": "a guess, made by putting other elements into another crystal's structure, and relaxing or resizing it with learned potentials"}, "ground_state": {"method": "r²SCAN", "program": "dft", "energy_above_hull_meV_per_atom": 5, "magnetic_order": "antiferromagnetic", "kind_of_order_is_decided_in_this_method": false}, "notes_on_the_results": {"notes": ["In 10²¹ V/m², Vzz comes out as −3.48 (asymmetry 0.00) at Ir. That isn't given as a value, since this run lacks the harder PAW data that we use for that element.", "Among the atoms of O, Vzz lies along 6 different directions.", "By Löwdin's projections, O's p orbital along the axis of Vzz holds 1.54 electrons, and the two across it 1.70 each on average. These counts move charge from anions to cations, so they compare only between sites with like neighbours, and to about 0.03 electron. In our tests an imbalance of under 0.2 electron followed the gradient poorly.", "At Rb and Gd, a coarser mesh of k-points may change the gradient by up to a quarter, or by 0.04 × 10²¹ V/m² where it is small.", "The gradients are those of the magnetic state, whose order, uneven filling of the orbitals or slight distortion can give a site a gradient or an asymmetry that the structure's symmetry forbids. Where it makes a site's atoms differ, the largest is given. Vzz runs from −0.24 to −0.10 at Rb. An NQR line leaves out the hyperfine field of that order, which would split it.", "The remaining notes are on the crystal's structure and ground state.", "The magnetic order is undecided, since the lowest states are too close to rank with confidence.", "The Ir ions lie on a symmetry axis and, by a rough count from the net moment, may have their d level partly filled. Uniform strains that split it led to no clearly lower state, but no run started from a Jahn–Teller distortion that alternates from ion to ion. So r²SCAN could have missed a gap that needs such a distortion, or an order of the orbitals or charges."]}, "run_times": {"this_property": ["r²SCAN single point with electric field gradients, 2 runs (20 atoms, spin-polarised): 96 s (338 k-points) and 3.8 min (864 k-points) on 16 vCPUs (Intel Xeon).", "r²SCAN single point (20 atoms, 432 k-points, spin-polarised): 2.2 min on 16 vCPUs (Intel Xeon).", "Together these used 2.0 vCPU-hours."]}}